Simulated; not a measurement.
{"formula": "TaMn12", "space_group": "Fmm2", "property": "magnetic ground state among collinear orders", "method": {"name": "r²SCAN", "program": "dft", "known_error": "On metals of V to Ni other than oxides and halides in our tests, it told rightly whether a magnet has a net moment or is an antiferromagnet in 82 of 96, made strong magnets' net moments 14% too large on average, and gave moments to 13 of 22 that have no magnetic order. Its competing phases and elements may have used any of our builds. Put on one zero, their energies agreed within 0.13 meV per atom in nine of ten, but about one magnetic run in fifty ended in another state."}, "notes": ["The moments are spins alone, and a site's is that within a sphere whose radius is about 0.4 of its atom's shortest bond.", "A label such as Mn6 counts that element's sites, in the structure's order.", "The values with spin–orbit coupling rest on a further run, with no atom moved and the spins started along c. All the others leave it out.", "The polarisation is averaged over about 0.1 eV.", "Moments that are too large can reverse the polarisation's sign, as they do in iron.", "In our tests r²SCAN made most magnetic metals' net moments too large, a few by over half. A weak moment can be several times too large, and even a large one may not be real.", "r²SCAN's large moments on Mn made several metals' volumes over 5% too large in our tests."], "caution": "Some of these results are doubtful; see the notes after them.", "values": {"magnetic_order": "ferrimagnetic", "kind_of_order_is_decided_in_this_method": false, "net_moment_μB_per_formula_unit": 2.52, "magnetisation_T": 0.16, "site_moments_μB": {"Ta": -0.2, "Mn6": -2.65, "Mn1": -2.57, "Mn4": 3.52, "Mn5": -3.47, "Mn3": 3.18, "Mn2": 3.33}, "spin_polarisation_at_fermi_level_percent": 3, "with_spin_orbit": {"sizes_of_spin_moments_μB": {"Ta": 0.19, "Mn": {"from": 2.57, "to": 3.52}}, "net_spin_moment_μB_per_formula_unit": 2.54}, "without_it_on_the_same_k_points": {"sizes_of_spin_moments_μB": {"Ta": 0.19, "Mn": {"from": 2.57, "to": 3.52}}, "net_spin_moment_μB_per_formula_unit": 2.54}, "list_of_orders": [{"order": "the ground state's order (spins opposed in none of the Mn–Mn pairs at 2.44 Å, all at 2.49 Å, all at 2.52 Å, none at 2.60 Å, half at 2.62 Å, half of the Mn–Ta pairs at 3.03 Å and all at 3.05 Å)", "energy_meV_per_magnetic_atom": -359}, {"order": "spins opposed in all of the Mn–Mn pairs at 2.44 Å, half at 2.49 Å, all at 2.52 Å, half at 2.60 Å and half at 2.62 Å (no moment on Ta)", "energy_meV_per_magnetic_atom": -318}, {"order": "spins opposed in none of the Mn–Mn pairs at 2.44 Å, all at 2.49 Å, none at 2.52 Å, none at 2.60 Å, all at 2.62 Å, all of the Mn–Ta pairs at 3.03 Å and all at 3.05 Å (0.6 μB on Ta)", "energy_meV_per_magnetic_atom": -312}, {"order": "Mn opposed to Ta (spins opposed in none of the Mn–Mn pairs at 2.44 Å, none at 2.49 Å, none at 2.52 Å, none at 2.60 Å, none at 2.62 Å, all of the Mn–Ta pairs at 3.03 Å and all at 3.05 Å) (1.4 μB on Ta)", "energy_meV_per_magnetic_atom": 0}]}, "structure": {"cell": {"a": 4.871, "b": 12.082, "c": 12.209}, "sites": [["Ta", "4a", 0, 0, 0], ["Mn", "8b", 0.25, 0.25, 0.0186], ["Mn", "8c", 0, 0.1059, 0.6198], ["Mn", "8c", 0, 0.1091, 0.407], ["Mn", "8c", 0, 0.1712, 0.1884], ["Mn", "8c", 0, 0.1824, 0.8355], ["Mn", "8d", 0.2451, 0, 0.7664]], "relaxed_in": "r²SCAN", "starting_structure": "a calculated one from the Open Quantum Materials Database"}, "ground_state": {"method": "r²SCAN", "program": "dft", "energy_above_hull_meV_per_atom": 138}, "notes_on_the_results": {"notes": ["By their coarse meshes of k-points, the list's energies can be several meV off.", "The crystal's relaxation began in space group I4/mmm with 13 atoms in the primitive cell, and didn't keep that symmetry.", "The magnetic order is undecided, since the lowest states are too close to rank with confidence. One of them has opposed spins and no net moment, and the values are for another. Spins are parallel out to 2.44 Å, and opposed in all of the Mn1–Mn2 pairs at 2.46 Å and in none of the Mn6–Mn6 pairs at 2.48 Å.", "This is the lowest state found from 73 collinear starts. The list's distances and energies, per Mn, are from rougher runs with fewer k-points, on one structure from earlier in the search, far from the final one. With the two compared states relaxed and with the full k-points, this state lies 25 meV per Mn below the state that parallel spins led to. Some spins of a parallel start turned over by themselves, so there is no relaxed parallel state to compare with. The list leaves out further states, from −294 up.", "By our own fit to the orders' energies, the couplings compete. So a non-collinear order, which this search leaves out, is likely to be lower."]}}